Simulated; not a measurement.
{"formula": "HoCrO4", "space_group": "I4_1/a", "property": "magnetic ground state among collinear orders", "method": {"name": "r²SCAN+U (U = 1 eV on Cr)", "program": "our DFT code", "known_error": "On oxides and halides with a U in our tests, it told rightly whether a magnet has a net moment or is an antiferromagnet in 158 of 184, missed measured ordered moments by 0.3 μB on average, and gave an order to 10 of 11 that really have none. Its competing phases and elements may have used one too. Put on one zero, their energies agreed within 0.13 meV per atom in nine of ten, but about one magnetic run in fifty ended in another state."}, "notes": ["The moments are spins alone, and a site's is that within a sphere whose radius is about 0.4 of its atom's shortest bond.", "A real form can lie above another if it is made at high pressure or temperature. DFT can also misrank two forms, as r²SCAN puts rutile above anatase, and hcp Co above bcc.", "Ho is calculated as trivalent, with its 4f electrons held in the core, so their moment and levels are left out. Its PAW file is pslibrary's, regenerated with an added f projector that was set by agreement with VASP."], "caution": "Some of these results are doubtful; see the notes after them.", "structure": {"origin_choice": 2, "cell": {"a": 4.979, "c": 11.162}, "sites": [["Ho", "4a", 0, 0.25, 0.125], ["Cr", "4b", 0, 0.25, 0.625], ["O", "16f", 0.1444, -0.0079, 0.7028]], "relaxed_in": "r²SCAN+U (U = 1 eV on Cr)", "starting_structure": "a measured one from the Crystallography Open Database"}, "values": {"magnetic_order_without_4f_moments": "antiferromagnetic", "kind_of_order_is_decided_in_this_method": false, "net_moment_without_4f_moments_μB_per_formula_unit": 0.0, "site_moments_without_4f_moments_μB": {"Cr": [0.8, -0.8]}, "list_of_orders": [{"order": "the ground state's order (spins opposed in all of the Cr–Cr pairs at 3.74 Å and none at 4.98 Å)", "energy_meV_per_magnetic_atom": -0.5}, {"order": "parallel spins", "energy_meV_per_magnetic_atom": 0}, {"order": "spins opposed in 3/4 of the Cr–Cr pairs at 3.74 Å and half at 4.98 Å", "energy_meV_per_magnetic_atom": 0.2}, {"order": "spins opposed in half of the Cr–Cr pairs at 3.74 Å and none at 4.98 Å", "energy_meV_per_magnetic_atom": 0.3}]}, "measured": ["The measured magnetic order is antiferromagnetic, by magnetic susceptibility, at low temperature (quoted by Palacios et al., Journal of Solid State Chemistry, 2022). The calculation holds the 4f electrons of Ho in the core, and so leaves out their moments.", "A real order can be non-collinear, or repeat over a longer distance than any of the few arrangements that are calculated."], "ground_state": {"method": "r²SCAN+U", "program": "our DFT code", "energy_above_hull_meV_per_atom": 10}, "notes_on_the_results": {"notes": ["By their coarse meshes of k-points, the list's energies can be several meV off.", "The crystal lies 10 meV per atom above another structure of this formula, a measured one (COD 1008139) in space group I4_1/amd.", "The magnetic order is undecided, since the lowest states are too close to rank with confidence. One of them has a net moment of 1.0 μB per formula unit, and the values are for another. Spins are opposed in all of the Cr–Cr pairs at 3.74 Å and in none at 4.98 Å. The spins form alternating (001) layers, 2.8 Å apart.", "This is the lowest state found from 12 collinear starts. The list's distances and energies, per Cr, are from rougher runs with fewer k-points, on the structure relaxed from parallel spins. With the full k-points, and relaxed only where that promised a gain, this state lies 0.5 meV per Cr below parallel spins. Relaxing this order promised next to no gain, so its structure is the one to which the parallel start relaxed. The gap depends on the order: in r²SCAN+U and on the same k-points, another state, with a net moment of 1.0 μB per formula unit, has a gap that is 0.29 eV narrower. In the rougher runs, an opposed order at +0.2 meV per Cr has a gap in r²SCAN+U that is 0.42 eV wider than parallel spins'. The list leaves out further states, from +0.6 up.", "The electrons with a U may settle in several states, and this is the lowest that a search found in this cell.", "In our tests on oxides of tetravalent or pentavalent Cr, so narrow a gap in r²SCAN with a U was typically a quarter of HSE06's. So it may be several times too narrow, though the only one that we could set against measurement was too wide."]}}